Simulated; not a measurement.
{"formula": "BaSiF6", "space_group": "Fm-3m", "property": "dielectric response", "method": {"name": "r²SCAN perturbation theory, at 0 K", "program": "dft", "known_error": "In our tests against measurements, in r²SCAN, electronic permittivities of main-group and closed-shell compounds were typically 4% too high (65 crystals)."}, "notes": ["The indices and the reflectance, at normal incidence, hold well below the gap and above the vibrations, and the polarisability is by Clausius and Mossotti's relation.", "Tensors have x along a and y in the plane of a and b, and a Born tensor is that of the atom at its site's listed position, with a row for each direction of the field.", "The listed frequencies are harmonic, at Γ and transverse, with each degenerate set given once, and a negative one is imaginary. Stability away from Γ wasn't calculated.", "The remaining notes are on the crystal's structure and ground state.", "The gap of a halide in r²SCAN is typically 25 to 35% too narrow, by our tests."], "caution": "Some of these results are doubtful; see the notes after them.", "structure": {"cell": {"a": 8.567}, "sites": [["Ba", "4a", 0, 0, 0], ["Si", "4b", 0.5, 0.5, 0.5], ["F", "24e", 0.3023, 0, 0]], "relaxed_in": "r²SCAN", "starting_structure": "a calculated one from the Alexandria database"}, "values": {"static_permittivity": null, "electronic_permittivity": 1.75, "ionic_permittivity": null, "refractive_index": 1.32, "principal_refractive_indices": [1.322, 1.322, 1.322], "birefringence": 0.0, "reflectance_below_the_gap": 0.019, "electronic_polarisability_Å3_per_formula_unit": 7.48, "static_permittivity_tensor": null, "electronic_permittivity_tensor": [[1.75, 0, 0], [0, 1.75, 0], [0, 0, 1.75]], "born_charges_e": [{"site": "Ba", "mean": 2.55}, {"site": "Si", "mean": 3.7}, {"site": "F", "mean": -1.04, "tensor": [[-1.78, 0, 0], [0, -0.67, 0], [0, 0, -0.67]]}], "infrared_active_frequencies_cm-1": [134, 479, 706], "permittivity_that_each_adds": null, "other_optical_frequencies_cm-1": [-31, 242, 379, 486, 686], "highest_polar_longitudinal_frequency_cm-1": 808}, "ground_state": {"method": "r²SCAN", "program": "dft", "energy_above_hull_meV_per_atom": 85, "magnetic_order": "none"}, "notes_on_the_results": {"notes": ["The static permittivity is too unsure to count as a result. A vibration at Γ is imaginary, at 31i cm⁻¹, so in r²SCAN the crystal would distort, unless zero-point motion or heat holds it. The ions' response holds only at a minimum. Moving the atoms along the vibration at 31i cm⁻¹ would lower the space group to I4/m, R-3 or C2/m, or further, depending on how its components are combined. As calculated, the static permittivity would be 4.44.", "The lowest optical vibration's kinetic energy is 100% F, and the highest one's 61% Si and 39% F.", "The structure's symmetry forbids piezoelectricity.", "The remaining notes are on the crystal's structure and ground state.", "The crystal lies 85 meV per atom above another structure of this formula, a measured one (COD 1530106) in space group R-3m."]}, "run_times": {"this_property": ["r²SCAN DFPT Γ-point phonons, permittivity and Born charges with their ground state (8 atoms, 4×4×4 k-mesh, further k-points of its own for the field's response): 43 s on 4 vCPUs (Intel Xeon)."]}}